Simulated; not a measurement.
{"formula": "NaAgTeSe3", "space_group": "P2_1/m", "property": "Bader charges", "method": {"name": "r²SCAN+rVV10, with Bader's analysis of the density", "program": "our DFT code", "known_error": "In our tests on over 100 crystals, our DFT code's and VASP's mean charges of an element differed by 0.01 e in the median, and by about 0.3 e at most, in perchlorates, where our DFT code's match a calculation with all the electrons."}, "notes": ["Sites are numbered by element in the order of the structure's list, and are given only where an element's atoms differ by 0.05 e or more.", "A Bader charge is not an oxidation state: in a salt it's usually smaller, and in an alloy it also counts how the atoms share the space.", "Our own script averages the atoms' charges, and gives any maximum of the density on a bond between two like atoms of a non-metal or metalloid to those atoms.", "The values leave out spin–orbit coupling.", "The remaining notes are on the crystal's structure and ground state.", "r²SCAN+rVV10 puts Cu's and Ag's filled d levels too high, so such a compound's gap is typically 0.6 to 1.1 eV too narrow, and can close."], "structure": {"cell": {"a": 7.357, "b": 4.072, "c": 10.696, "beta": 103.07}, "sites": [["Na", "2e", 0.1399, 0.25, 0.1607], ["Ag", "2e", 0.8806, 0.25, 0.4451], ["Te", "2e", 0.3618, 0.25, 0.8287], ["Se", "2e", 0.0034, 0.25, 0.6982], ["Se", "2e", 0.5262, 0.25, 0.318], ["Se", "2e", 0.7392, 0.25, 0.0097]], "relaxed_in": "r²SCAN+rVV10", "starting_structure": "a calculated one from the Alexandria database"}, "values": {"mean_charges_e": {"Na": 0.85, "Ag": 0.31, "Te": 0.92, "Se": -0.69}, "charges_of_unlike_sites_e": {"Se1": -0.71, "Se2": -0.58, "Se3": -0.79}, "mean_basin_volumes_Å3": {"Na": 9.4, "Ag": 22.0, "Te": 22.7, "Se": 34.0}}, "ground_state": {"method": "r²SCAN+rVV10", "program": "our DFT code", "energy_above_hull_meV_per_atom": 64, "magnetic_order": "none"}, "run_times": {"this_property": ["Our DFT code, r²SCAN+rVV10 single point with Bader charges (12 atoms, 120 k-points): 19 s on 16 vCPUs (Intel Xeon)."]}}